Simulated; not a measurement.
{"film": "amorphous InGaZnO₄ (cooled at 3 K/ps)", "defect": "one added H", "method": "Plane-wave PAW DFT in VASP 6.6.1, with the potentials In_d, Ga_d_GW, Zn, O and H, at 450 eV, in a periodic amorphous cell of about 72 metal atoms, made self-consistent at the one k-point (¼, ¼, ¼). Each run begins with a rough one in PBEsol, which in a charged cell gives a BRMIX warning, as it starts from neutral atoms. Every run is a single point at a structure that r²SCAN relaxed in our DFT code, in a cell that a learned potential had quenched. A defect's structure is a minimum from a search about one site. It needn't be the lowest there, nor its charge the stable one. The cell has one defect for about 100 O, and a uniform background cancels any charge. Its O are matched to the perfect film's by the least movement, which also names any vacant site, and a distance from the defect is from the nearest of that site and its H. r²SCAN and LAK are meta-GGAs, and HSE06 is a screened hybrid. A hyperfine coupling, as ESR or ENDOR sees it, is between the cell's one unpaired electron and a nucleus, with the atoms at rest, scalar relativity and no spin–orbit coupling. It has an isotropic (Fermi contact) part and a dipolar one, and its principal values include both. The core's polarisation is included for O, and left out for the metals. The nuclear g-factors are 5.586 for ¹H, −0.758 for ¹⁷O, 1.231 for ¹¹⁵In, 1.344 for ⁶⁹Ga and 0.350 for ⁶⁷Zn, from PySCF's table. An atom's spin is that within its own sphere, so the atoms' spins add up to less than one, and H's small sphere holds only about 37% of a neutral H atom's. The spread is the share of the atoms over which the spin lies, by the participation ratio of their spins' sizes. The pattern's standard deviation is that in field of all the ESR lines together, resolved splittings included, from the couplings of all the cell's In, Ga and H, taken as those isotopes, over all directions, at a g of 2 and in a much greater field. It isn't one line's width, and where one nucleus gives most of it, ESR may see separate lines. In, Ga and Zn count as bonded to O within 2.65, 2.35 and 2.5 Å, and to H within 2.45, 2.2 and 2.25, and H to O within 1.3.", "film's_making": "The film is modelled by 8 cubic, periodic and stoichiometric cells of 168 atoms, with no surface and no hydrogen of their own. A learned potential cooled each from a melt, at 3 K/ps from 1,900 to 700 K, at no pressure. r²SCAN relaxed the cells to zero pressure, though a cube keeps a shear stress of about 1 GPa, and aged them: it put a vacancy (neutral, and +2) or a proton at each O, or a hydride beside each metal atom, relaxed, undid that and relaxed again, and kept any form that was over 0.04 eV lower with no O–O or metal–metal bond. A wider search can still find lower ones. A sputtered or ALD film isn't made so, and its structure may differ.", "known_errors": "Such a form is almost never the stable one, and many sites have none. Of about 2,100, 99% lay over the mean of the two neighbouring charges in HSE06, and a neutral H atom by 1.7 to 3.2 eV. In eight small radicals in r²SCAN, each element's largest principal values were on average within 3% of those of PySCF with all electrons. In another, whose spin lies in a p orbital of O, r²SCAN's isotropic part there was 50% too large, and HSE06's 4%. At a Zn with spin in its d shell, the core's term that is left out can exceed the isotropic coupling. In six defects' cells in r²SCAN, four k-points moved the largest isotropic coupling by at most 3%, though in three the gap closed, so a larger cell, which wasn't tried, might not hold the electron so. LAK's and HSE06's values are at r²SCAN's structure, and would differ at their own. No second code has repeated a film.", "lab_check": "Against the largest principal values at ten nuclei, of interstitial Zn in ZnSe, H in CaF₂, muonium in MgO and the radicals ZnH, GaO and InO, HSE06's median miss was 5%, with eight within 30%, which passes our bars of 15% and three quarters. r²SCAN's was 5%, and LAK's 6%. But the only Ga and In among them, in GaO and InO, were 46 and 68% too small in HSE06, 30 and 44% in r²SCAN, and 10 and 12% in LAK. We found no measured coupling of a vacancy, or in a film.", "series": "Hyperfine couplings: added H atoms in amorphous InGaZnO₄ (cooled at 3 K/ps)", "cell": {"name": "cell 4, site 151", "atoms_with_no_defect": "In24 Ga24 Zn24 O96", "side_Å": 12.76, "film's_density_g/cm³": 5.88}, "charge": "0", "hydrogen_is": "H on metal", "about_this_form": ["This form is a minimum in r²SCAN, but not in HSE06. Relaxing it in HSE06 in our DFT code led to another structure, with a move of 1.6 Å and a formation energy about 2.0 eV lower, whose highest electron lies in the conduction band. All values here, HSE06's included, are at r²SCAN's structure."], "electrons": "one fewer than O²⁻, OH⁻, H⁻ and H₂ need, as with a neutral H atom or a hole on O", "energy_over_the_mean_of_the_two_neighbouring_charges'_forms_(at_−1,_the_one_that_was_searched_as_H⁻_on_metal)_in_HSE06_in_dft,_which_is_positive_if_this_form_is_never_the_stable_one_eV": 2.31, "spin's_spread": {"r²SCAN": 0.048, "LAK": 0.05, "HSE06": 0.04}, "atom_with_the_most_spin_in_its_sphere": {"r²SCAN": "H 168", "LAK": "H 168", "HSE06": "H 168"}, "nuclei,_which_are_any_H_and_the_atoms_with_the_most_spin_or_contact_density": [{"nucleus": "¹H of atom 168", "neighbours_(and_how_many_O_each_metal_has)": "Zn at 1.81 Å (4 O), Zn at 1.88 Å (4 O); nearest O at 2.45 and 2.47 Å", "spin_in_s,_p_and_d": {"r²SCAN": "0.214 0.001 0.000", "LAK": "0.212 0.000 0.000", "HSE06": "0.246 0.000 0.000"}, "isotropic_coupling_MHz": {"r²SCAN": 831, "LAK": 817, "HSE06": 938}, "principal_values_MHz": {"r²SCAN": [829, 831, 833], "LAK": [814, 817, 818], "HSE06": [936, 938, 940]}}, {"nucleus": "¹⁷O of atom 129", "neighbours_(and_how_many_O_each_metal_has)": "Zn at 2.00 Å (4 O), In at 2.24 Å (6 O), In at 2.25 Å (6 O), In at 2.26 Å (6 O)", "from_the_defect_Å": 2.58, "in_the_perfect_film": "Zn at 1.97 Å (4 O), In at 2.23 Å (6 O), In at 2.26 Å (6 O), In at 2.27 Å (6 O)", "moved_from_there_Å": 0.05, "spin_in_s,_p_and_d": {"r²SCAN": "0.003 0.082 0.000", "LAK": "0.003 0.085 0.000", "HSE06": "0.003 0.083 0.000"}, "isotropic_coupling_MHz": {"r²SCAN": -24.0, "HSE06": -20.6}, "principal_values_MHz": {"r²SCAN": [-8.0, -8.3, -55.6], "LAK": [-12.0, -12.3, -58.4], "HSE06": [-4.3, -4.7, -52.7]}}, {"nucleus": "¹⁷O of atom 142", "neighbours_(and_how_many_O_each_metal_has)": "Zn at 1.99 Å (4 O), In at 2.17 Å (6 O), In at 2.25 Å (6 O), In at 2.27 Å (6 O)", "from_the_defect_Å": 2.47, "in_the_perfect_film": "Zn at 1.97 Å (4 O), In at 2.17 Å (6 O), In at 2.25 Å (6 O), In at 2.29 Å (6 O)", "moved_from_there_Å": 0.05, "spin_in_s,_p_and_d": {"r²SCAN": "0.003 0.069 0.000", "LAK": "0.003 0.072 0.000", "HSE06": "0.003 0.070 0.000"}, "isotropic_coupling_MHz": {"r²SCAN": -24.7, "HSE06": -22.4}, "principal_values_MHz": {"r²SCAN": [-11.1, -11.4, -51.5], "LAK": [-14.3, -14.6, -53.7], "HSE06": [-8.7, -8.9, -49.7]}}, {"nucleus": "⁶⁷Zn of atom 60", "neighbours": "O at 1.98, 2.00, 2.01 and 2.09 Å; H at 1.81 Å; nearest metal Zn at 2.78 Å", "from_the_defect_Å": 1.81, "in_the_perfect_film": "O at 1.97, 1.97, 2.02 and 2.02 Å; nearest metal Ga at 2.92 Å", "moved_from_there_Å": 0.11, "spin_in_s,_p_and_d": {"r²SCAN": "-0.008 -0.001 0.073", "LAK": "-0.009 -0.003 0.078", "HSE06": "-0.009 0.001 0.062"}, "isotropic_coupling_MHz": {"r²SCAN": -38.6, "LAK": -38.0, "HSE06": -39.7}, "principal_values_MHz": {"r²SCAN": [-23.5, -37.8, -54.5], "LAK": [-22.3, -36.9, -54.7], "HSE06": [-24.7, -40.7, -53.7]}}, {"nucleus": "⁶⁷Zn of atom 58", "neighbours": "O at 1.92, 1.99, 1.99 and 2.11 Å; H at 1.88 Å; nearest metal Zn at 2.78 Å", "from_the_defect_Å": 1.88, "in_the_perfect_film": "O at 1.90, 1.97, 1.98 and 2.08 Å; nearest metal Ga at 2.91 Å", "moved_from_there_Å": 0.2, "spin_in_s,_p_and_d": {"r²SCAN": "-0.009 0.003 0.050", "LAK": "-0.009 0.002 0.052", "HSE06": "-0.009 0.005 0.042"}, "isotropic_coupling_MHz": {"r²SCAN": -39.5, "LAK": -38.3, "HSE06": -41.2}, "principal_values_MHz": {"r²SCAN": [-27.8, -39.3, -51.4], "LAK": [-26.4, -37.8, -50.6], "HSE06": [-29.4, -42.5, -51.7]}}, {"nucleus": "¹¹⁵In of atom 22", "neighbours": "O at 2.10, 2.16, 2.19, 2.25, 2.25 and 2.43 Å; nearest metal In at 3.10 Å", "from_the_defect_Å": 2.49, "in_the_perfect_film": "O at 2.11, 2.16, 2.17, 2.23, 2.25 and 2.43 Å; nearest metal In at 3.09 Å", "moved_from_there_Å": 0.01, "spin_in_s,_p_and_d": {"r²SCAN": "-0.003 -0.004 0.000", "LAK": "-0.003 -0.004 -0.001", "HSE06": "-0.004 -0.004 0.000"}, "isotropic_coupling_MHz": {"r²SCAN": -78.1, "LAK": -78.0, "HSE06": -96.1}, "principal_values_MHz": {"r²SCAN": [-76.8, -77.2, -80.2], "LAK": [-76.7, -77.3, -80.0], "HSE06": [-94.5, -95.1, -98.8]}}, {"nucleus": "¹¹⁵In of atom 11", "neighbours": "O at 2.14, 2.18, 2.19, 2.23, 2.24 and 2.35 Å; nearest metal Ga at 2.96 Å", "from_the_defect_Å": 4.55, "in_the_perfect_film": "O at 2.14, 2.16, 2.20, 2.23, 2.27 and 2.35 Å; nearest metal Ga at 2.96 Å", "moved_from_there_Å": 0.01, "spin_in_s,_p_and_d": {"r²SCAN": "-0.001 0.000 0.001", "LAK": "-0.001 0.000 0.001", "HSE06": "-0.001 0.000 0.001"}, "isotropic_coupling_MHz": {"r²SCAN": -33.9, "LAK": -34.4, "HSE06": -33.1}, "principal_values_MHz": {"r²SCAN": [-31.8, -34.6, -35.3], "LAK": [-32.5, -35.1, -35.7], "HSE06": [-30.9, -33.9, -34.4]}}], "ESR_pattern's_standard_deviation_mT": {"whole": {"r²SCAN": 17.5, "LAK": 17.4, "HSE06": 19.9}, "without_the_nucleus_that_adds_most": {"r²SCAN": 9.2, "LAK": 9.5, "HSE06": 10.8}}, "run_times": ["r²SCAN single point with spin, and hyperfine couplings, in VASP (169 atoms): 2,846 s on 16 vCPUs (Intel Xeon).", "LAK single point with spin, and hyperfine couplings, in VASP (169 atoms): 1,691 s on 16 vCPUs (AMD EPYC).", "HSE06 single point with spin, and hyperfine couplings, in VASP (169 atoms): 3,356 s on 32 vCPUs (AMD EPYC)."]}